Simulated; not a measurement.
{"formula": "Ca2La2Zn3", "space_group": "R-3m", "property": "relaxed structure and formation energy", "method": {"name": "r²SCAN", "program": "dft", "known_error": "On alloys and other crystals with few anions or none in our tests, it missed measured formation enthalpies by 0.05 eV per atom and volumes by 1.5% on average. Its competing phases and elements may have used any of our builds. Put on one zero, their energies agreed within 0.13 meV per atom in nine of ten, but about one magnetic run in fifty ended in another state."}, "notes": ["A learned potential took the relaxation's first steps, and DFT finished it. No distortion of lower symmetry was looked for, except any that an order of spins or orbitals brings, so the crystal may be unstable against one.", "The hull is built from a list of measured and predicted phases of these elements, in the same method. Most of those were relaxed by a learned potential and then loosely by DFT, which in a few left the potential's cell as it was.", "The states at the Fermi level are averaged over about 0.1 eV.", "A label such as Zn1 counts that element's sites, in the structure's order.", "The formation energy is relative to fcc Ca, double hcp La and hcp Zn.", "Our list of phases has no other structure of this formula, so none was compared."], "structure": {"cell": {"a": 5.244, "c": 25.266}, "sites": [["Ca", "6c", 0, 0, 0.1275], ["La", "6c", 0, 0, 0.3805], ["Zn", "3a", 0, 0, 0], ["Zn", "6c", 0, 0, 0.2538]], "relaxed_in": "r²SCAN", "before_relaxation": {"source": "a calculated one from the Alexandria database", "space_group": "R-3m", "cell": {"a": 5.255, "c": 25.478}, "sites": [["Ca", "6c", 0, 0, 0.1275], ["La", "6c", 0, 0, 0.3798], ["Zn", "3a", 0, 0, 0], ["Zn", "6c", 0, 0, 0.254]]}}, "values": {"formation_energy_eV_per_atom": -0.212, "energy_above_hull_meV_per_atom": 69, "cohesive_energy_eV_per_atom": 2.56, "band_gap_eV": 0.0, "states_at_fermi_level_per_eV_per_atom": 0.56, "unenhanced_sommerfeld_coefficient_mJ_per_K2_per_mol_of_atoms": 1.31, "density_g_per_cm3": 4.59, "volume_Å3_per_atom": 28.65, "magnetic_order": "none", "dimensions_of_bonding": 3, "is_polar": false, "nearest_neighbours_Å": {"La–Zn": 3.14, "Ca–Zn": 3.19}, "neighbours": {"Ca": "5 Zn (1 at 3.19, 1 at 3.22 and 3 at 3.26 Å), 3 Ca at 3.62 Å and 3 La at 3.65 Å", "La": "7 Zn (3 at 3.14, 1 at 3.20 and 3 at 3.25 Å), 3 Ca at 3.65 Å and 3 La at 3.85 Å", "Zn1": "2 Ca at 3.22 Å and 6 La at 3.25 Å", "Zn2": "4 La (3 at 3.14 and 1 at 3.20 Å) and 4 Ca (1 at 3.19 and 3 at 3.26 Å)"}, "shortest_distances_of_other_pairs_Å": {"Zn–Zn": 3.63}, "lowest_mixture_of_other_formulas": [{"formula": "CaLaZn2", "space_group": "Fm-3m", "share_of_atoms": 0.762, "formation_energy_eV_per_atom": -0.322, "structure_is_from": "the Materials Project"}, {"formula": "La2Zn", "space_group": "I4/mmm", "share_of_atoms": 0.143, "formation_energy_eV_per_atom": -0.242, "structure_is_by_analogy": true}, {"formula": "Ca", "share_of_atoms": 0.095}], "energy_above_that_mixture_meV_per_atom": 69}, "notes_on_the_results": {"notes": ["No lower state came from starting with parallel or opposed spins."]}, "run_times": {"relaxation_and_ground_state": ["The learned potential PET-MAD, first guess at the structure, which DFT may not use (7 atoms): 13 s on 4 vCPUs (AMD EPYC).", "r²SCAN single point, 7 runs (7 atoms): from 6 s (49 k-points, spin-polarised) to 29 s (256 k-points, spin-polarised, light settings) on 4 vCPUs (AMD EPYC), summing to 2.2 min.", "r²SCAN single point, 4 runs (14 atoms, 128 k-points, spin-polarised, light settings): 10 to 23 s each on 16 vCPUs (AMD EPYC), summing to 60 s.", "r²SCAN relaxation (7 atoms, 196 k-points, 4 steps): 12 s on 4 vCPUs (AMD EPYC).", "r²SCAN single point with band energies (7 atoms, 256 k-points, bands at 150 k-points): 8 s on 16 vCPUs (AMD EPYC).", "Together these used 29 vCPU-minutes."]}}